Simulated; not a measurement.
{"material": "amorphous Sr₀.₇Ga₀.₃O₁.₁₅ on GaN", "family": "amorphous insulators on GaN and silicon carbide", "design": {"channel": "GaN", "host": "Sr", "guest": "Ga", "share": 0.3, "nitrogen": 0}, "what": "one cell of amorphous Sr₀.₇Ga₀.₃O₁.₁₅", "formula": "Ga14Sr33O54", "method": "Quenched from the melt with the learned potential PET-MAD, which also gave the vibrations, and relaxed with its cell in r²SCAN (our DFT code). The gap with vibrations is from one snapshot, so its difference from the gap at rest is noisy. A gap is at Γ. It passes over one filled level for every 20 anions, and up to as many empty ones that are spread over fewer than ten atoms. Our DFT code is version 0.2.0, and VASP is version 6.6.1, in our patched build r10. PET-MAD gives forces in two ways, as the gradient of its energy and by a quicker direct prediction, which needn't agree with it. This cell was quenched with the gradient, and the glasses in the method's own check against measurements with the direct forces. The optical permittivity is from r²SCAN in VASP.", "check_against_measurements": {"summary": "Barriers for holes were compared with 18 photoemission values from three groups, mostly of simple oxides on GaN. A change of insulator within one group's values was 0.63 eV off, against 1.03 eV for predicting no change, but among the metal oxides alone it was hardly better than predicting no change. Barriers for electrons failed the same check (1.6 eV off, no better than no change), and oxynitrides, the interface's own dipole and the other properties are unchecked.", "properties": {"barrier for holes": {"bar": "missed, with an error in a change of 0.63 eV, where 0.5 was allowed and predicting no change gives 1.03", "least_change_taken_as_resolved": "0.65 eV"}}, "failed": {"barrier for electrons": "an error in a change of 1.63 eV, against a bar of 0.50 and 1.60 for predicting no change"}}, "known_limit": "Against 12 measured cases on GaN and SiC, ten of this method's conduction edges were within about 0.8 eV, as often high as low. MgO's was about 3 eV too low, and that of an oxide of Al and Ti 1.5 eV too high. So a change in the barrier for electrons between insulators was no better than predicting none.", "caveats": ["By our own rule, a cell is partly crystallised if its cations' strongest Bragg peak is over half a perfect crystal's. Glassy ones have 0.15 to 0.4 of it, and some lie between.", "The hybrid's gaps of these glasses can miss those of real films by about 2 eV either way. Silica's is 9.9 eV against a measured 8.9 (Afanas'ev and Stesmans, 2000), and MgO's barriers on GaN are 2.3 eV for holes and 0.1 for electrons, against a measured 1.2 and 2.8 (Supardan and colleagues, 2019)."], "quench_ps": 14.1, "partly_crystallised": false, "density_g_cm3": 4.539, "optical_permittivity_zz": 3.236, "gap_ev": {"r2scan": 3.031, "hse06": 4.004, "dielectric_dependent_pbe0": 5.253, "dielectric_dependent_pbe0_with_vibrations": 5.16}, "cations": {"Ga": {"anions_around": 4.071, "median_bond_angstrom": 1.858}, "Sr": {"anions_around": 5.606, "median_bond_angstrom": 2.533}}, "largest_force_left_ev_angstrom": 0.038, "structure_from_learned_potential": {"lattice_angstrom": [[12.009, 0.0, 0.0], [0.0, 12.009, 0.0], [0.0, 0.0, 12.009]], "sites_fractional": [["O", 0.3898, 0.4038, 0.924], ["Ga", 0.1995, 0.4059, 0.2594], ["Sr", 0.6852, 0.2652, 0.6886], ["Ga", 0.9233, 0.8023, 0.0881], ["Sr", 0.3038, 0.7852, 0.7415], ["O", 0.1619, 0.1004, 0.9289], ["Sr", 0.152, 0.1396, 0.3219], ["Ga", 0.882, 0.0766, 0.1471], ["Ga", 0.3563, 0.099, 0.4932], ["Sr", 0.6898, 0.8928, 0.2236], ["O", 0.2229, 0.0977, 0.5688], ["O", 0.2566, 0.5222, 0.3423], ["Sr", 0.3808, 0.0375, 0.9942], ["Sr", 0.4154, 0.5332, 0.1963], ["O", 0.4902, 0.1445, 0.5579], ["O", 0.8372, 0.3414, 0.0394], ["O", 0.1767, 0.6819, 0.5375], ["O", 0.1474, 0.8882, 0.2863], ["Sr", 0.4747, 0.7628, 0.0083], ["O", 0.476, 0.21, 0.0676], ["Sr", 0.944, 0.3801, 0.2186], ["Ga", 0.8212, 0.0544, 0.7247], ["O", 0.5188, 0.4927, 0.3777], ["O", 0.1613, 0.6305, 0.7886], ["O", 0.4186, 0.166, 0.8349], ["Sr", 0.5514, 0.5322, 0.8824], ["O", 0.0433, 0.831, 0.0013], ["Sr", 0.1653, 0.905, 0.5077], ["O", 0.6755, 0.3453, 0.4938], ["Sr", 0.0296, 0.9446, 0.8349], ["O", 0.7331, 0.416, 0.2466], ["O", 0.4768, 0.8506, 0.6277], ["Sr", 0.9669, 0.2118, 0.9229], ["O", 0.9158, 0.9239, 0.1952], ["Sr", 0.8358, 0.4995, 0.5359], ["O", 0.1387, 0.3458, 0.8397], ["O", 0.7852, 0.0943, 0.5782], ["Ga", 0.7679, 0.3863, 0.9122], ["Sr", 0.7444, 0.5854, 0.1081], ["Sr", 0.1464, 0.6736, 0.2744], ["O", 0.5322, 0.9219, 0.1003], ["Sr", 0.1809, 0.6931, 0.9892], ["Sr", 0.2242, 0.3113, 0.0179], ["O", 0.5988, 0.7773, 0.8355], ["Sr", 0.1159, 0.4682, 0.4927], ["O", 0.124, 0.4528, 0.1336], ["Ga", 0.9985, 0.9126, 0.3261], ["O", 0.7485, 0.7032, 0.2833], ["O", 0.6878, 0.0904, 0.7937], ["Ga", 0.4758, 0.2772, 0.9271], ["O", 0.4453, 0.6249, 0.7123], ["O", 0.9642, 0.1113, 0.7426], ["Sr", 0.6215, 0.6564, 0.4178], ["O", 0.1012, 0.3271, 0.3469], ["O", 0.8725, 0.0463, 0.997], ["O", 0.6318, 0.9166, 0.4283], ["O", 0.8397, 0.3282, 0.793], ["O", 0.5466, 0.2572, 0.295], ["O", 0.9704, 0.3777, 0.5895], ["Ga", 0.5584, 0.7313, 0.6948], ["O", 0.7584, 0.5379, 0.8978], ["O", 0.942, 0.7936, 0.4054], ["O", 0.0081, 0.025, 0.4271], ["Sr", 0.7073, 0.946, 0.9375], ["O", 0.3656, 0.9551, 0.4397], ["Sr", 0.9752, 0.1821, 0.5556], ["Sr", 0.3589, 0.881, 0.2448], ["Sr", 0.2198, 0.1828, 0.756], ["Sr", 0.8003, 0.71, 0.8041], ["O", 0.9438, 0.6348, 0.6667], ["Ga", 0.0847, 0.6948, 0.6642], ["Sr", 0.6594, 0.1272, 0.4201], ["O", 0.2951, 0.4241, 0.584], ["Ga", 0.4915, 0.8729, 0.4737], ["O", 0.5543, 0.5906, 0.0677], ["Ga", 0.4019, 0.2088, 0.2218], ["O", 0.3032, 0.0862, 0.174], ["O", 0.946, 0.5448, 0.3742], ["Ga", 0.8943, 0.6746, 0.3161], ["Sr", 0.3568, 0.6025, 0.5026], ["O", 0.6176, 0.3342, 0.8906], ["Sr", 0.8068, 0.8699, 0.5449], ["O", 0.7527, 0.0968, 0.2254], ["Sr", 0.4295, 0.3344, 0.478], ["O", 0.7869, 0.7832, 0.0272], ["O", 0.3116, 0.8483, 0.9225], ["O", 0.1139, 0.8456, 0.6895], ["O", 0.3058, 0.7052, 0.1472], ["Sr", 0.6679, 0.2534, 0.1262], ["O", 0.9634, 0.6807, 0.1752], ["O", 0.3402, 0.192, 0.3725], ["O", 0.8355, 0.9027, 0.7506], ["Sr", 0.9916, 0.4575, 0.7718], ["Sr", 0.1234, 0.9973, 0.0918], ["Ga", 0.6293, 0.3865, 0.3506], ["O", 0.0103, 0.1582, 0.1656], ["O", 0.3251, 0.3414, 0.1958], ["Sr", 0.2871, 0.4753, 0.7677], ["O", 0.6841, 0.6963, 0.6106], ["O", 0.4529, 0.75, 0.3894], ["Sr", 0.5166, 0.0333, 0.7174]]}, "structure_after_r2scan": {"lattice_angstrom": [[11.953, -0.349, -0.014], [-0.349, 12.086, -0.031], [-0.014, -0.031, 11.994]], "sites_fractional": [["O", 0.3821, 0.4068, 0.9289], ["Ga", 0.1931, 0.4037, 0.2694], ["Sr", 0.674, 0.2592, 0.6849], ["Ga", 0.9241, 0.8097, 0.0874], ["Sr", 0.3037, 0.791, 0.7323], ["O", 0.1617, 0.1046, 0.929], ["Sr", 0.1544, 0.1494, 0.3133], ["Ga", 0.8876, 0.0826, 0.1482], ["Ga", 0.3741, 0.0897, 0.5029], ["Sr", 0.6983, 0.8917, 0.2173], ["O", 0.2854, 0.0453, 0.6223], ["O", 0.2557, 0.523, 0.347], ["Sr", 0.3868, 0.0407, 0.9964], ["Sr", 0.4097, 0.5316, 0.1932], ["O", 0.5084, 0.1519, 0.563], ["O", 0.8343, 0.3402, 0.0367], ["O", 0.184, 0.6811, 0.5494], ["O", 0.1534, 0.88, 0.2849], ["Sr", 0.4734, 0.7624, 0.0077], ["O", 0.4717, 0.2214, 0.0728], ["Sr", 0.9392, 0.3818, 0.2171], ["Ga", 0.8151, 0.0543, 0.7181], ["O", 0.5168, 0.4857, 0.3714], ["O", 0.1549, 0.6308, 0.7911], ["O", 0.4151, 0.1726, 0.8396], ["Sr", 0.5525, 0.5366, 0.881], ["O", 0.0397, 0.8414, 0.993], ["Sr", 0.1756, 0.8992, 0.5094], ["O", 0.6732, 0.3494, 0.4902], ["Sr", 0.0289, 0.9533, 0.8255], ["O", 0.7297, 0.412, 0.2412], ["O", 0.4859, 0.8465, 0.6246], ["Sr", 0.9577, 0.2143, 0.9169], ["O", 0.9282, 0.9332, 0.1957], ["Sr", 0.8317, 0.5008, 0.5296], ["O", 0.1291, 0.3464, 0.8432], ["O", 0.7866, 0.0883, 0.5692], ["Ga", 0.7635, 0.3872, 0.9116], ["Sr", 0.7433, 0.5866, 0.1068], ["Sr", 0.1482, 0.663, 0.2629], ["O", 0.54, 0.9288, 0.0923], ["Sr", 0.1778, 0.7096, 0.9811], ["Sr", 0.2111, 0.3128, 0.0221], ["O", 0.6028, 0.7612, 0.837], ["Sr", 0.1121, 0.473, 0.4973], ["O", 0.1249, 0.4572, 0.1443], ["Ga", 0.0098, 0.9131, 0.3277], ["O", 0.7516, 0.7017, 0.2819], ["O", 0.6802, 0.083, 0.7848], ["Ga", 0.4687, 0.2862, 0.9322], ["O", 0.438, 0.6246, 0.7117], ["O", 0.961, 0.1167, 0.7357], ["Sr", 0.6196, 0.6549, 0.4135], ["O", 0.089, 0.3256, 0.3565], ["O", 0.8607, 0.051, 0.0011], ["O", 0.6401, 0.9088, 0.42], ["O", 0.8311, 0.3257, 0.7933], ["O", 0.5411, 0.2479, 0.2973], ["O", 0.9603, 0.3811, 0.587], ["Ga", 0.5587, 0.7287, 0.6933], ["O", 0.7624, 0.5386, 0.8991], ["O", 0.9427, 0.7982, 0.4073], ["O", 0.0325, 0.0275, 0.4288], ["Sr", 0.7039, 0.9395, 0.929], ["O", 0.3873, 0.9566, 0.4299], ["Sr", 0.9659, 0.19, 0.5455], ["Sr", 0.3606, 0.8821, 0.2427], ["Sr", 0.2234, 0.1868, 0.7593], ["Sr", 0.8031, 0.7092, 0.7997], ["O", 0.9389, 0.6291, 0.6652], ["Ga", 0.0808, 0.6934, 0.6673], ["Sr", 0.6578, 0.1219, 0.4183], ["O", 0.288, 0.4168, 0.5904], ["Ga", 0.4988, 0.8663, 0.47], ["O", 0.5519, 0.5938, 0.0678], ["Ga", 0.4012, 0.2083, 0.2252], ["O", 0.3095, 0.0811, 0.1803], ["O", 0.9503, 0.5508, 0.3681], ["Ga", 0.8974, 0.6786, 0.3144], ["Sr", 0.3573, 0.5997, 0.507], ["O", 0.6108, 0.3399, 0.8875], ["Sr", 0.8048, 0.8708, 0.5412], ["O", 0.7646, 0.102, 0.235], ["Sr", 0.4297, 0.3338, 0.4881], ["O", 0.7837, 0.7884, 0.0336], ["O", 0.3205, 0.8536, 0.9156], ["O", 0.1077, 0.8434, 0.6896], ["O", 0.3075, 0.7049, 0.1383], ["Sr", 0.67, 0.2428, 0.1259], ["O", 0.9645, 0.6898, 0.1719], ["O", 0.3314, 0.1852, 0.3963], ["O", 0.8317, 0.9047, 0.7474], ["Sr", 0.9855, 0.4571, 0.7713], ["Sr", 0.1242, 0.0037, 0.0908], ["Ga", 0.6252, 0.3833, 0.3467], ["O", 0.0192, 0.1693, 0.1538], ["O", 0.3101, 0.3281, 0.2092], ["Sr", 0.2801, 0.4803, 0.7733], ["O", 0.6817, 0.6937, 0.6078], ["O", 0.451, 0.7434, 0.387], ["Sr", 0.4909, 0.0339, 0.7199]]}, "run_times": ["r²SCAN and HSE06 on the channel's crystal in our DFT code (4 atoms): 11 s on 16 vCPUs (Intel Xeon).", "melt and quench of the insulator on the channel with PET-MAD, 10 runs (291 atoms): 673 to 2,054 s each on 16 vCPUs (AMD EPYC, Intel Xeon).", "r²SCAN relaxation of the stack in our DFT code, 10 runs (381 atoms): 412 to 1,429 s each on 16 vCPUs (AMD EPYC, Intel Xeon).", "melt, quench and vibrations of the glass with PET-MAD, on its energy's gradient, 6 runs (101 atoms): 3,035 to 3,146 s each on 4 vCPUs (AMD EPYC).", "r²SCAN relaxation of the glass in our DFT code, 6 runs (101 atoms): 178 to 667 s each on 16 vCPUs (AMD EPYC, Intel Xeon).", "levels of the glass in our DFT code, once with HSE06 and twice with dielectric-dependent PBE0, 6 runs (101 atoms): 271 to 488 s each on 16 vCPUs (AMD EPYC)."]}